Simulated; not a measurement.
{"formula": "Ag2SbCl8", "space_group": "C2/m", "property": "relaxed structure and formation energy", "method": {"name": "r²SCAN+rVV10", "program": "dft", "known_error": "On layered crystals in our tests, it missed measured formation enthalpies by 0.08 eV per atom and volumes by 1.9% on average. Its competing phases and elements may have used any of our builds. Put on one zero, their energies agreed within 0.13 meV per atom in nine of ten, but about one magnetic run in fifty ended in another state."}, "notes": ["The values with spin–orbit coupling rest on a further run, with no atom moved. All the others leave it out.", "The hull is built from a list of measured and predicted phases of these elements, in the same method. Most of those were relaxed by a learned potential and then loosely by DFT, which in a few left the potential's cell as it was.", "In our tests the cohesive energies of 22 transition metals missed by 0.4 eV per atom on average, and a compound carries its elements' errors in proportion.", "The states at the Fermi level are averaged over about 0.1 eV.", "A label such as Cl1 counts that element's sites, in the structure's order.", "The formation energy is relative to fcc Ag, rhombohedral Sb and Cl₂ molecules.", "Our list of phases has no other structure of this formula, so none was compared."], "caution": "Some of these results are doubtful; see the notes after them.", "values": {"formation_energy_eV_per_atom": -0.722, "energy_above_hull_meV_per_atom": 79, "cohesive_energy_eV_per_atom": 2.51, "band_gap_eV": 0.0, "states_at_fermi_level_per_eV_per_atom": 0.15, "unenhanced_sommerfeld_coefficient_mJ_per_K2_per_mol_of_atoms": 0.35, "density_g_per_cm3": 3.6, "volume_Å3_per_atom": 26.07, "magnetic_order": "none", "formation_energy_with_spin_orbit_eV_per_atom": -0.719, "band_gap_with_spin_orbit_eV": 0.0, "states_at_fermi_level_with_spin_orbit_per_eV_per_atom": 0.15, "dimensions_of_bonding": 2, "is_polar": false, "nearest_neighbours_Å": {"Sb–Cl": 2.4, "Ag–Cl": 2.42}, "neighbours": {"Ag": "5 Cl at 2.42 to 2.75 Å", "Sb": "6 Cl (2 at 2.40 and 4 at 2.42 Å) [SbCl₆ octahedron]", "Cl1": "1 Sb at 2.40 Å and 1 Ag at 2.75 Å (Sb–Cl–Ag 180°)", "Cl2": "2 Ag at 2.42 and 2.50 Å and 1 Cl at 2.74 Å", "Cl3": "1 Sb at 2.42 Å and 1 Ag at 2.68 Å (Sb–Cl–Ag 95°)"}, "shortest_distances_of_other_pairs_Å": {"Ag–Ag": 3.43, "Ag–Sb": 3.78}, "lowest_mixture_of_other_formulas": [{"formula": "AgSbCl6", "space_group": "P4_2/m", "share_of_atoms": 0.727, "formation_energy_eV_per_atom": -0.886, "structure_is_by_analogy": true}, {"formula": "Ag3Cl5", "space_group": "C2/m", "share_of_atoms": 0.242, "formation_energy_eV_per_atom": -0.621, "structure_is_by_analogy": true}, {"formula": "Cl2", "space_group": "Cmce", "share_of_atoms": 0.03, "formation_energy_eV_per_atom": -0.207, "structure_is_from": "the Materials Project"}], "energy_above_that_mixture_meV_per_atom": 79}, "structure": {"cell": {"a": 9.989, "b": 9.627, "c": 6.175, "beta": 105.05}, "sites": [["Ag", "4i", 0.3254, 0, 0.477], ["Sb", "2a", 0, 0, 0], ["Cl", "4i", 0.1516, 0, 0.7564], ["Cl", "4i", 0.4726, 0, 0.2063], ["Cl", "8j", 0.1422, 0.1776, 0.2269]], "relaxed_in": "r²SCAN+rVV10", "before_relaxation": {"source": "a calculated one from the Alexandria database", "space_group": "C2/m", "cell": {"a": 10.727, "b": 10.945, "c": 6.514, "beta": 109.17}, "sites": [["Ag", "4i", 0.3363, 0, 0.4248], ["Sb", "2a", 0, 0, 0], ["Cl", "4i", 0.1375, 0, 0.7789], ["Cl", "4i", 0.4961, 0, 0.2165], ["Cl", "8j", 0.1409, 0.1568, 0.2295]]}}, "notes_on_the_results": {"notes": ["DFT reaches this structure both by itself and after a learned potential has taken the relaxation's first steps. No distortion of lower symmetry was looked for, except any that an order of spins or orbitals brings, so the crystal may be unstable against one.", "Through its 5 Cl, Ag shares edges with 1 Ag and 1 Sb, and a corner with 1 Sb. Through its 6 Cl, Sb shares edges with 2 Ag, and corners with 2 Ag.", "The strongest bonds, judged by their lengths, form layers, and the shortest contact between those is Cl–Cl at 3.52 Å.", "No lower state came from starting with parallel or opposed spins.", "Its Fermi level lies about 0.5 eV below a gap of about 0.4 eV, with 1 hole between them for every 11 atoms.", "By the formula's charges, there are holes on its Ag or its anions, which r²SCAN+rVV10 may spread too far. So the real crystal may have moments or a gap, as most other salts with such holes do in our calculations."]}, "run_times": {"relaxation_and_ground_state": ["The learned potential PET-MAD, first guess at the structure, which DFT may not use (11 atoms): 12 s on 4 vCPUs (AMD EPYC).", "r²SCAN+rVV10 single point, 5 runs (11 atoms): from 12 s (60 k-points, light settings) to 24 s (36 k-points, spin-polarised) on 4 vCPUs (Intel Xeon), summing to 88 s.", "r²SCAN+rVV10 single point, 13 runs (spin-polarised, light settings): from 4 s (11 atoms, 60 k-points) to 18 s (22 atoms, 40 k-points) on 16 vCPUs, summing to 2.7 min.", "r²SCAN+rVV10 relaxation, 9 runs (11 atoms): from 8 s (48 k-points, spin-polarised, 2 steps) to 51 s (120 k-points, spin-polarised, 8 steps) on 16 vCPUs (Intel Xeon), summing to 3.2 min.", "r²SCAN+rVV10 single point with band energies (11 atoms, 180 k-points, bands at 222 k-points): 22 s on 16 vCPUs (Intel Xeon).", "r²SCAN+rVV10 single point with density of states (11 atoms, 75 k-points, 600-point k-mesh for the density of states): 11 s on 16 vCPUs (Intel Xeon).", "r²SCAN+rVV10+SOC single point with density of states (11 atoms, 75 k-points, 600-point k-mesh for the density of states): 42 s on 16 vCPUs (Intel Xeon).", "Together these used 2.0 vCPU-hours."]}}